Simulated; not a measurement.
{"title": "O₂ breaking its O–O bond, on bare TiN(100)", "sort": "an etchant's dissociation", "process": "chemical etching, by neutral molecules or atoms in a vacuum, with no ions, light or solvent", "equation": "the surface + O₂(g) → 2 O (each on 1 Ti)", "notation": "A star marks an atom that is bound to the rest of the solid, a dot a dangling bond, and (g) one molecule or atom in the gas.", "surface": "bare TiN(100).", "molecules": ["O₂, oxygen"], "series": [{"series": "A molecule breaks one of its bonds on a bare surface (the surface: bare TiN(100))", "what_changes": "the etchant", "here": "O₂"}, {"series": "A molecule breaks one of its bonds on a bare surface (the etchant: O₂)", "what_changes": "the surface and its site", "here": "bare TiN(100)"}], "method": {"slab": "The slab was cut from the bulk crystal, with 4 atomic layers. The lowest 2 are held at the bulk's places. For this record DFT relaxed all but the 52 held atoms of the slab's 104 (Ti₅₂N₅₂), in a periodic cell of 10.77 by 10.77 Å at 90° (1.16 nm²) that is 22.5 Å high.", "dft": "Plane-wave PAW DFT, with a cutoff of 540 eV (around which the plane waves fade out), a 3×3 mesh of k-points centred on Γ, Gaussian smearing of 0.2 eV and a dipole correction. Each gas is one molecule in a box, at the same cutoff. Structures were converged on r²SCAN+rVV10's own forces, to 0.03 eV/Å unless a doubt says otherwise, by our optimiser, in which a learned potential only chooses the next point. Each energy is then a single point with a search for lower electronic states, magnetic ones included. The values in rev-vdW-DF2 and RPBE are such single points on r²SCAN+rVV10's structures, and not those methods' own minima or saddles. RPBE has no dispersion term, so can put a state that dispersion binds, as it does a large adsorbed molecule, far too high.", "search": "Paths were searched with the potential PET-MAD (PET-MAD-S 1.6, learned from r²SCAN without spin), with D3(BJ) added. From 3 choices of reacting atoms it relaxed 106 poses with the bonds half made, tried to climb from 16 of them to saddles, and drove the bonds from 10 other starts, and found 23 paths, repeats included. The choices were of these sorts: with only O drawn to Ti; with O drawn to Ti and O to N; with O drawn to Ti and O to Ti. 2 of the lowest paths were then tried in DFT. The record gives one that runs downhill from the gas if there is one, and otherwise the lowest, preferring those without side reactions. Each saddle has a negative curvature in DFT, and was followed down on both sides. A lower path, or another reaction altogether, may exist. Any barrier between the gas and the path's start wasn't searched for in DFT. Beside those counts, a second search from 35 new starts, with another learned potential, offered DFT no further path. The lowest product was sought from poses of the whole gas, and then by 384 relaxations in another learned potential, with the fragments set down at random sites or as in like cases' products. DFT relaxed 2 of the forms that those searches gave. The times that are listed leave out those searches' runs on the potentials.", "zero_point_terms": "They are harmonic, from the vibrations of 12 atoms at and around the reacting bonds, with all the others held.", "warnings": "The optimiser's points go through the program's interface for dynamics, which can warn of a trajectory's energy whenever the search jumps to an unrelated structure. A real change of electronic state at a given structure shows against its single point, and is then listed as a doubt."}, "known_errors": ["This sort of step hasn't been checked against measurements. Where 17 saddles from the same search were set against experiments, mostly for small molecules on silicon and metals, r²SCAN+rVV10's energy from the gas was off by 0.38 eV on average (70% of their mean size), and too low in 16. In a related check of 14 measured bonds of H, O, Cl and I atoms to metals, r²SCAN+rVV10 overbound by a mean 12% (28% in the four with a halogen), where RPBE erred by 5%.", "In a random 44 steps with a whole barrier, a harder search from another seed moved that by a mean 0.04 eV (3%), and lowered no highest saddle by over 0.05 eV, but in two it found only a barrier 0.3 or 0.5 eV (5 or 48%) higher. Of eight with a partial or stray path, it lowered one by 1.05 eV (75% of those barriers' mean). Of 11 with no barrier, it gave a saddle in one. ", "Energies are electronic ones, extrapolated to no smearing, with no zero-point, thermal or entropy terms and no spin–orbit coupling. They hold for this slab and coverage, and the slab's size wasn't varied for this case.", "In tests on other adsorbates, a slab of six layers bound them less strongly than this one, by a mean 0.09 eV in r²SCAN+rVV10 (1 to 11%)."], "reacting_bonds": {"mechanism_searched": "One O–O bond parts. The halves were drawn towards open atoms of the surface, but are free to end anywhere, or to part further.", "site_and_mechanism": "with O drawn to Ti and O to N", "bonds_to_break": ["O105–O106"], "pairs_that_the_search_drew_together": ["Ti79–O105", "N92–O106"]}, "outcome": "One saddle was found on the path. The lowest product found is another form of 2 O (each on 1 Ti).", "values": [{"quantity": "barrier", "definition": "The energy of the saddle less that of the path's start.", "eV": {"r²SCAN+rVV10": 0.23, "rev-vdW-DF2": 0.21, "RPBE": 0.18}, "agreement": "The slab's 2 methods with dispersion span 0.02 eV, or 9% of r²SCAN+rVV10's value.", "zero_point_term_to_add_eV": {"r²SCAN+rVV10": -0.05}}, {"quantity": "saddle's energy from the gas", "definition": "The energy of the saddle less that of the reactants apart. It's negative where the saddle lies below the gas's level.", "eV": {"r²SCAN+rVV10": -2.98, "rev-vdW-DF2": -2.84, "RPBE": -2.23}, "agreement": "The slab's 2 methods with dispersion agree on the sign, and span 0.14 eV, or 5% of r²SCAN+rVV10's value. RPBE, without dispersion, has the same sign as r²SCAN+rVV10.", "zero_point_term_to_add_eV": {"r²SCAN+rVV10": 0.01}}, {"quantity": "reverse barrier", "definition": "The energy of the saddle less that of the path's end.", "eV": {"r²SCAN+rVV10": 3.18, "rev-vdW-DF2": 2.84, "RPBE": 3.16}, "agreement": "The slab's 2 methods with dispersion span 0.34 eV, or 11% of r²SCAN+rVV10's value.", "zero_point_term_to_add_eV": {"r²SCAN+rVV10": -0.05}}, {"quantity": "adsorption energy", "definition": "The energy of the path's start less that of the reactants apart. It's negative where the gas binds, before it reacts. Only places near the reacting sites were searched.", "eV": {"r²SCAN+rVV10": -3.21, "rev-vdW-DF2": -3.04, "RPBE": -2.41}, "agreement": "The slab's 2 methods with dispersion agree on the sign, and span 0.17 eV, or 5% of r²SCAN+rVV10's value. RPBE, without dispersion, has the same sign as r²SCAN+rVV10.", "zero_point_term_to_add_eV": {"r²SCAN+rVV10": 0.06}}, {"quantity": "reaction energy", "definition": "The energy of the path's end less that of the reactants apart. It's negative where the step releases energy. The product is the minimum in which this path ends, and may not be the lowest.", "eV": {"r²SCAN+rVV10": -6.16, "rev-vdW-DF2": -5.68, "RPBE": -5.39}, "agreement": "The slab's 2 methods with dispersion agree on the sign, and span 0.48 eV, or 8% of r²SCAN+rVV10's value. RPBE, without dispersion, has the same sign as r²SCAN+rVV10.", "zero_point_term_to_add_eV": {"r²SCAN+rVV10": 0.06}}, {"quantity": "reaction energy to the lowest product found", "definition": "The energy of the same bond's splitting, to the lowest product of a separate search over sites and conformers, which a learned potential proposed and DFT relaxed. No path to that product was calculated. This case's series take this value. In it O105 is bonded to Ti83; O106 is bonded to Ti91.", "eV": {"r²SCAN+rVV10": -6.43, "rev-vdW-DF2": -5.94, "RPBE": -5.7}, "agreement": "The slab's 2 methods with dispersion agree on the sign, and span 0.49 eV, or 8% of r²SCAN+rVV10's value. RPBE, without dispersion, has the same sign as r²SCAN+rVV10."}], "rate_constants": {"about": "log₁₀ of rates in s⁻¹ over one saddle at one site, by harmonic transition-state theory. Each takes its method's energies, and r²SCAN+rVV10's quantum vibrations of the atoms that the zero-point terms cover, with those under 50 cm⁻¹ raised to that. The spread is that of the methods with dispersion. It isn't the whole error, since tunnelling, other paths, anharmonic motion and the other atoms' entropy are left out. None is given where a barrier is too low for the theory, or from a molecule that the method binds by under 3kT. They haven't been checked against measurements, and aren't rates of growth or etching.", "tables": [{"of": "From the path's start over the saddle. The molecule can desorb instead, so this doesn't rank gases by how readily they react.", "rates": [{"celsius": 25, "log10_per_second": {"r²SCAN+rVV10": 9.9, "rev-vdW-DF2": 10.2, "RPBE": 10.7}, "spread_in_decades": 0.3}, {"celsius": 250, "log10_per_second": {"r²SCAN+rVV10": 11.4, "rev-vdW-DF2": 11.6, "RPBE": 11.8}, "spread_in_decades": 0.2}, {"celsius": 600, "log10_per_second": {"r²SCAN+rVV10": 12.2, "rev-vdW-DF2": 12.3, "RPBE": null}, "spread_in_decades": 0.1}]}, {"of": "Backwards from the path's end over the saddle.", "rates": [{"celsius": 25, "log10_per_second": {"r²SCAN+rVV10": -40.7, "rev-vdW-DF2": -34.9, "RPBE": -40.3}, "spread_in_decades": 5.8}, {"celsius": 250, "log10_per_second": {"r²SCAN+rVV10": -17.8, "rev-vdW-DF2": -14.5, "RPBE": -17.6}, "spread_in_decades": 3.3}, {"celsius": 600, "log10_per_second": {"r²SCAN+rVV10": -5.6, "rev-vdW-DF2": -3.7, "RPBE": -5.5}, "spread_in_decades": 1.9}]}]}, "notes": ["DFT's first path had its top at -2.98 eV from the reactants apart in r²SCAN+rVV10, well above the potential's. So the search was repeated, and DFT tried paths that had been cut as too high in the potential. That gave a path whose saddles and end reach -2.28 eV, and whose end, which may be no minimum or may have reacted further, lies at -5.65 eV. It was less sound or not clearly better, so this record gives the first. The first's end lies at -6.16 eV."], "states": {"about": "All of these are r²SCAN+rVV10's, unless a key names another method. An atom's number is its place in the cell, and a bonded neighbour is any atom within about 1.3 times the sum of the covalent radii, which at a saddle can be a mere contact. Energies count from the surface before the step, with any arriving gas far away. An imaginary wavenumber is from DFT's curvature along a direction that the optimiser's model gave, so its size is a lower limit. Stiff vibrations are the harmonic ones above 1300 cm⁻¹, of the atoms around the reacting bonds alone. Atoms' moments are Hirshfeld's. Where a molecule has no bound empty level, its LUMO is a state of its box. A d band's centre is taken from 10 eV below the Fermi level to 5 eV above. The dipole is the whole cell's, and is positive where its positive end is on top.", "in_order": [{"state": "the surface before the step", "is": "a minimum", "bonded_neighbours_Å": {"Ti79": "N66 2.00, N104 2.12, N101 2.12, N92 2.12, N102 2.12", "N92": "Ti80 2.12, Ti83 2.12, Ti84 2.12, Ti79 2.12, Ti58 2.16"}, "bader_charges_e": {"Ti79": 1.84, "N92": -1.78}, "work_function_eV": 2.79, "d_band_centres_from_the_fermi_level_eV": {"Ti79": 0.6}, "dipole_e_Å": -0.14}, {"state": "the arriving gas", "is": "a molecule of O₂", "lengths_Å": {"O105–O106": 1.21}, "stiff_vibrations_per_cm": [1627], "bonded_neighbours_Å": {"O105": "O106 1.21", "O106": "O105 1.21"}, "bader_charges_e": {"O105": 0.0, "O106": 0.0}, "moments_muB": {"molecule": 2.0, "O105": 1.0, "O106": 1.0}, "homo_lumo_gap_eV": {"r²SCAN+rVV10": 3.44}}, {"state": "the path's start", "is": "a minimum", "energy_eV": -3.21, "lengths_Å": {"O105–O106": 1.41, "Ti79–O105": 1.91, "N92–O106": 2.65}, "bonded_neighbours_Å": {"Ti79": "O105 1.91, N92 2.14, N102 2.14, N101 2.14, N104 2.14, N66 2.23", "N92": "Ti58 2.04, Ti84 2.08, Ti83 2.09, Ti79 2.14, Ti80 2.14", "O105": "O106 1.41, Ti79 1.91", "O106": "O105 1.41, Ti80 1.91"}, "bader_charges_e": {"Ti79": 2.0, "N92": -1.67, "O105": -0.55, "O106": -0.55, "sum over the atoms from the gas": -1.11}, "work_function_eV": 3.6, "dipole_e_Å": -0.67, "other_bonds_since_the_reactants": "Ti80–O106 formed"}, {"state": "the saddle", "is": "a saddle", "energy_eV": -2.98, "lengths_Å": {"O105–O106": 1.6, "Ti79–O105": 1.83, "N92–O106": 2.69}, "imaginary_wavenumber_per_cm": 1113, "bonded_neighbours_Å": {"Ti79": "O105 1.83, N92 2.14, N102 2.14, N101 2.15, N104 2.16, N66 2.32", "N92": "Ti58 2.04, Ti84 2.09, Ti83 2.09, Ti79 2.14, Ti80 2.14", "O105": "O106 1.60, Ti79 1.83", "O106": "O105 1.60, Ti80 1.84"}, "bader_charges_e": {"Ti79": 2.0, "N92": -1.67, "O105": -0.62, "O106": -0.62, "sum over the atoms from the gas": -1.25}, "moments_muB": {"cell": 0.66, "Ti79": 0.14, "N92": 0.0, "O105": 0.1, "O106": 0.1}, "work_function_eV": 3.74, "dipole_e_Å": -0.76, "other_bonds_since_the_reactants": "Ti80–O106 formed"}, {"state": "the path's end", "is": "a minimum", "energy_eV": -6.16, "lengths_Å": {"O105–O106": 3.3, "Ti79–O105": 1.63, "N92–O106": 3.09}, "bonded_neighbours_Å": {"Ti79": "O105 1.63, N104 2.18, N101 2.18, N102 2.22, N92 2.22, N66 2.61", "N92": "Ti83 2.09, Ti84 2.09, Ti58 2.10, Ti80 2.22, Ti79 2.22", "O105": "Ti79 1.63", "O106": "Ti80 1.63"}, "bader_charges_e": {"Ti79": 2.01, "N92": -1.71, "O105": -0.92, "O106": -0.92, "sum over the atoms from the gas": -1.84}, "work_function_eV": 4.43, "dipole_e_Å": -1.21, "other_bonds_since_the_reactants": "Ti80–O106 formed, and N66–Ti79 and N67–Ti80 parted"}]}, "structures": {"about": "Positions in Å of the reacting groups and the atoms that hold them, with the vacuum along +z. The minima and saddles are r²SCAN+rVV10's. The slab is periodic in its plane, so two bonded atoms may be printed a cell apart.", "the path's start": "Ti58 11.16 8.72 10.20; N66 9.11 8.29 10.28; Ti79 9.14 8.32 12.51; Ti80 10.75 10.74 12.51; Ti83 11.60 6.62 12.23; Ti84 13.26 9.11 12.23; N92 11.23 8.67 12.25; N101 7.04 7.88 12.39; N102 8.65 10.39 12.25; N104 9.54 6.22 12.39; O105 9.55 8.94 14.27; O106 10.33 10.12 14.27", "the saddle": "Ti58 11.16 8.72 10.21; N66 9.11 8.28 10.27; Ti79 9.14 8.32 12.59; Ti80 10.74 10.73 12.59; Ti83 11.60 6.62 12.23; Ti84 13.27 9.11 12.23; N92 11.23 8.67 12.25; N101 7.04 7.88 12.38; N102 8.66 10.38 12.25; N104 9.54 6.21 12.39; O105 9.50 8.86 14.31; O106 10.38 10.19 14.31", "the path's end": "Ti58 11.14 8.73 10.25; N66 9.11 8.29 10.23; Ti79 9.09 8.26 12.84; Ti80 10.79 10.80 12.84; Ti83 11.60 6.62 12.24; Ti84 13.26 9.11 12.24; N92 11.22 8.68 12.35; N101 7.01 7.86 12.33; N102 8.66 10.38 12.35; N104 9.53 6.19 12.33; O105 9.03 8.15 14.46; O106 10.86 10.90 14.46"}, "run_times": ["search for the step's paths with the learned potential PET-MAD and D3(BJ) (106 atoms): 539 s on 16 vCPUs (AMD EPYC).", "starts for a second search with the learned potential PET-MAD and D3(BJ) (106 atoms): 393 s on 8 vCPUs (AMD EPYC).", "searches for saddles and their ends with a learned potential, and not DFT (106 atoms): 130 s on one shared H100.", "r²SCAN+rVV10 relaxation, with the learned potential PET-MAD choosing the steps (104 atoms): 244 s on 16 vCPUs (Intel Xeon 6975P-C).", "r²SCAN+rVV10 single point, with a search for lower electronic states (104 atoms): 748 s on 16 vCPUs (AMD EPYC).", "r²SCAN+rVV10 relaxation of a molecule in the DFT code, with the learned potential PET-MAD choosing the steps (2 atoms): 62 s on 8 vCPUs (AMD EPYC).", "r²SCAN+rVV10 single point of a molecule in the DFT code, with a search for lower electronic states (2 atoms): 50 s on 8 vCPUs (AMD EPYC).", "r²SCAN+rVV10 search for saddles and their ends in the DFT code, with the learned potential PET-MAD choosing the steps, 2 runs (106 atoms): 1,883 to 2,999 s each on 32 vCPUs (AMD EPYC).", "r²SCAN+rVV10 single point, with a search for lower electronic states, 10 runs (106 atoms): 315 to 1,272 s each on 32 vCPUs (AMD EPYC, AMD EPYC 9755, Intel Xeon, Intel Xeon 6975P-C).", "r²SCAN+rVV10 relaxation, with the learned potential PET-MAD choosing the steps, 4 runs (106 atoms): 425 to 1,427 s each on 32 vCPUs (AMD EPYC, AMD EPYC 9755, Intel Xeon, Intel Xeon 6975P-C).", "rev-vdW-DF2 single point, with a search for lower electronic states, 2 runs (104 to 106 atoms): 648 to 705 s each on 16 vCPUs (AMD EPYC 9755).", "RPBE single point, with a search for lower electronic states, 2 runs (104 to 106 atoms): 590 to 678 s each on 16 vCPUs (AMD EPYC 9755, Intel Xeon).", "rev-vdW-DF2 single point of a molecule in the DFT code, with a search for lower electronic states (2 atoms): 35 s on 8 vCPUs (Intel Xeon).", "RPBE single point of a molecule in the DFT code, with a search for lower electronic states (2 atoms): 17 s on 8 vCPUs (Intel Xeon).", "rev-vdW-DF2 single points on 3 structures in the DFT code, with a search for lower electronic states, 2 runs (106 atoms): 673 to 1,618 s each on 32 vCPUs (AMD EPYC, Intel Xeon).", "RPBE single points on 3 structures in the DFT code, with a search for lower electronic states, 2 runs (106 atoms): 1,001 to 1,031 s each on 32 vCPUs (AMD EPYC 9755, Intel Xeon).", "r²SCAN+rVV10 force constants by finite differences in the DFT code, 6 runs (104 to 106 atoms): 1,060 to 10,716 s each on 16 vCPUs (AMD EPYC, AMD EPYC 9755, Intel Xeon).", "r²SCAN+rVV10 force constants by finite differences in the DFT code (2 atoms): 119 s on 8 vCPUs (Intel Xeon).", "r²SCAN+rVV10 force constants by finite differences in the DFT code, 2 runs (106 atoms): 2,796 to 3,038 s each on 32 vCPUs (AMD EPYC).", "search for the step's higher paths with the learned potential PET-MAD and D3(BJ) (106 atoms): 811 s on 16 vCPUs (AMD EPYC)."]}